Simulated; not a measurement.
{"series": "Core levels of the products of the adsorption of compounds of Al on bare Co(0001)", "what_changes": "the ligands", "about": "These values are gathered from the members' own records, and the series may have further members that aren't given here. A pair of members is compared in the methods that have both. The methods disagree on it if two put it in opposite orders, each by more than any stated margin, and it's otherwise too close to tell if one is within that margin. Signs are counted likewise. A percentage is null where the mean size is within the margin. Agreement between methods doesn't show that they're right.", "quantities": [{"quantity": "Al 2p3/2 binding energy from the Fermi level, in eV", "methods_and_checks": ["Plane-wave PAW DFT in VASP 6.6.1, as the difference of total energies with and without a core hole, corrected on a surface for the hole's periodic images. Each functional takes the same structure, which r²SCAN+rVV10 in our DFT code relaxed, mostly from a learned potential's proposal. Each element's binding energies are tied to one measured line, so the functionals' agreement on their size shows little, and it's their changes between members that test them. The runs have a frozen core, and on our test molecules r²SCAN's 2p shifts of Al, Si, P and S were on average 6 to 7% larger than all-electron PySCF's, by up to 0.6 eV, and some metals' were off by as large a share or more. A small shift whose initial- and final-state parts nearly cancel can be off by a larger one. A member with unlike atoms of an element gives the sort that its note names. Unless the quantity names an element, that atom can be of another element from one member to the next, as the one that binds comes first. Outside metals each face has its own zero, its vacuum level, so a change of binding energy between faces includes that of their potentials, and spectra wouldn't show it as it stands. Members can differ in their site and coverage, and their own records have the known errors."], "members": [{"member": "AlCl3", "note": "2p3/2 of Al in AlCl, bonded to Cl, and to 3 Co of the surface; its sort is unchecked against measurements", "r²SCAN": 73.07, "RPBE": 73.01, "PBEsol": 73.02}, {"member": "AlMeCl2", "note": "2p3/2 of Al in CH3Al, bonded to C, and to 3 Co of the surface; its sort is unchecked against measurements", "r²SCAN": 72.5, "RPBE": 72.5, "PBEsol": 72.53}, {"member": "AlHMe2", "note": "2p3/2 of Al in CH3Al, bonded to C, and to 3 Co of the surface; its sort is unchecked against measurements", "r²SCAN": 72.5, "RPBE": 72.5, "PBEsol": 72.54}, {"member": "AlMe2Cl", "note": "2p3/2 of Al in CH3Al, bonded to C, and to 3 Co of the surface; its sort is unchecked against measurements", "r²SCAN": 72.47, "RPBE": 72.5, "PBEsol": 72.54}, {"member": "AlMe3", "note": "2p3/2 of Al in CH3Al, bonded to C, and to 3 Co of the surface; its own record has a doubt; its sort is unchecked against measurements", "r²SCAN": 72.51, "RPBE": 72.49, "PBEsol": 72.53}, {"member": "AlEt3", "note": "2p3/2 of Al in C4H10Al, bonded to 2 C, and to 3 Co of the surface; its sort is unchecked against measurements", "r²SCAN": 72.18, "RPBE": 72.21, "PBEsol": 72.19}], "agreement": {"margin": 0.1, "all methods": {"on_each_member's_sign": {"agree": 6, "disagree": 0}, "on_each_pair's_order": {"agree": 9, "disagree": 0, "too_close_to_tell": 6}}, "RPBE against r²SCAN": {"on_each_member's_sign": {"agree": 6, "disagree": 0}, "on_each_pair's_order": {"agree": 9, "disagree": 0, "too_close_to_tell": 6}, "mean_difference": -0.00333, "mean_absolute_difference_as_percent_of_the_mean_size": 0.0, "mean_absolute_difference_in_changes_between_members_as_percent_of_their_mean_size": 13.1}, "PBEsol against r²SCAN": {"on_each_member's_sign": {"agree": 6, "disagree": 0}, "on_each_pair's_order": {"agree": 9, "disagree": 0, "too_close_to_tell": 6}, "mean_difference": 0.02, "mean_absolute_difference_as_percent_of_the_mean_size": 0.1, "mean_absolute_difference_in_changes_between_members_as_percent_of_their_mean_size": 15.3}}}, {"quantity": "shift of the named atom's line from the free molecule's, in eV", "methods_and_checks": ["Plane-wave PAW DFT in VASP 6.6.1, as the difference of total energies with and without a core hole, corrected on a surface for the hole's periodic images. Each functional takes the same structure, which r²SCAN+rVV10 in our DFT code relaxed, mostly from a learned potential's proposal. Each element's binding energies are tied to one measured line, so the functionals' agreement on their size shows little, and it's their changes between members that test them. The runs have a frozen core, and on our test molecules r²SCAN's 2p shifts of Al, Si, P and S were on average 6 to 7% larger than all-electron PySCF's, by up to 0.6 eV, and some metals' were off by as large a share or more. A small shift whose initial- and final-state parts nearly cancel can be off by a larger one. A member with unlike atoms of an element gives the sort that its note names. Unless the quantity names an element, that atom can be of another element from one member to the next, as the one that binds comes first. Outside metals each face has its own zero, its vacuum level, so a change of binding energy between faces includes that of their potentials, and spectra wouldn't show it as it stands. Members can differ in their site and coverage, and their own records have the known errors."], "members": [{"member": "AlCl3", "note": "2p3/2 of Al in AlCl, bonded to Cl, and to 3 Co of the surface; counted from free AlCl3's Al bonded to 3 Cl; its sort is unchecked against measurements", "r²SCAN": -4.56, "RPBE": -4.6, "PBEsol": -4.28}, {"member": "AlMeCl2", "note": "2p3/2 of Al in CH3Al, bonded to C, and to 3 Co of the surface; counted from free AlMeCl2's Al bonded to C and 2 Cl; its sort is unchecked against measurements", "r²SCAN": -4.03, "RPBE": -4.08, "PBEsol": -3.75}, {"member": "AlHMe2", "note": "2p3/2 of Al in CH3Al, bonded to C, and to 3 Co of the surface; counted from free AlHMe2's Al bonded to H and 2 C; its sort is unchecked against measurements", "r²SCAN": -2.29, "RPBE": -2.46, "PBEsol": -2.14}, {"member": "AlMe2Cl", "note": "2p3/2 of Al in CH3Al, bonded to C, and to 3 Co of the surface; counted from free AlMe2Cl's Al bonded to 2 C and Cl; its sort is unchecked against measurements", "r²SCAN": -2.97, "RPBE": -3.05, "PBEsol": -2.73}, {"member": "AlMe3", "note": "2p3/2 of Al in CH3Al, bonded to C, and to 3 Co of the surface; counted from free AlMe3's Al bonded to 3 C; its own record has a doubt; its sort is unchecked against measurements", "r²SCAN": -1.82, "RPBE": -2.01, "PBEsol": -1.69}, {"member": "AlEt3", "note": "2p3/2 of Al in C4H10Al, bonded to 2 C, and to 3 Co of the surface; counted from free AlEt3's Al bonded to 3 C; its sort is unchecked against measurements", "r²SCAN": -1.71, "RPBE": -1.86, "PBEsol": -1.58}], "agreement": {"margin": 0.1, "all methods": {"on_each_member's_sign": {"agree": 6, "disagree": 0}, "on_each_pair's_order": {"agree": 15, "disagree": 0}}, "RPBE against r²SCAN": {"on_each_member's_sign": {"agree": 6, "disagree": 0}, "on_each_pair's_order": {"agree": 15, "disagree": 0}, "mean_difference": -0.113, "mean_absolute_difference_as_percent_of_the_mean_size": 3.9, "mean_absolute_difference_in_changes_between_members_as_percent_of_their_mean_size": 5.5}, "PBEsol against r²SCAN": {"on_each_member's_sign": {"agree": 6, "disagree": 0}, "on_each_pair's_order": {"agree": 15, "disagree": 0}, "mean_difference": 0.202, "mean_absolute_difference_as_percent_of_the_mean_size": 7.0, "mean_absolute_difference_in_changes_between_members_as_percent_of_their_mean_size": 6.0}}}, {"quantity": "Cl 2p3/2 binding energy from the Fermi level, in eV", "methods_and_checks": ["Plane-wave PAW DFT in VASP 6.6.1, as the difference of total energies with and without a core hole, corrected on a surface for the hole's periodic images. Each functional takes the same structure, which r²SCAN+rVV10 in our DFT code relaxed, mostly from a learned potential's proposal. Each element's binding energies are tied to one measured line, so the functionals' agreement on their size shows little, and it's their changes between members that test them. The runs have a frozen core, and on our test molecules r²SCAN's 2p shifts of Al, Si, P and S were on average 6 to 7% larger than all-electron PySCF's, by up to 0.6 eV, and some metals' were off by as large a share or more. A small shift whose initial- and final-state parts nearly cancel can be off by a larger one. A member with unlike atoms of an element gives the sort that its note names. Unless the quantity names an element, that atom can be of another element from one member to the next, as the one that binds comes first. Outside metals each face has its own zero, its vacuum level, so a change of binding energy between faces includes that of their potentials, and spectra wouldn't show it as it stands. Members can differ in their site and coverage, and their own records have the known errors."], "members": [{"member": "AlCl3", "note": "2p3/2 of Cl, bonded to 3 Co of the surface; its sort is unchecked against measurements", "r²SCAN": 198.66, "RPBE": 198.67, "PBEsol": 198.7}, {"member": "AlMeCl2", "note": "2p3/2 of Cl, bonded to 3 Co of the surface; its sort is unchecked against measurements", "r²SCAN": 198.71, "RPBE": 198.76, "PBEsol": 198.77}, {"member": "AlMe2Cl", "note": "2p3/2 of Cl, bonded to 3 Co of the surface; its sort is unchecked against measurements", "r²SCAN": 198.72, "RPBE": 198.74, "PBEsol": 198.77}], "agreement": {"margin": 0.1, "all methods": {"on_each_member's_sign": {"agree": 3, "disagree": 0}, "on_each_pair's_order": {"agree": 0, "disagree": 0, "too_close_to_tell": 3}}, "RPBE against r²SCAN": {"on_each_member's_sign": {"agree": 3, "disagree": 0}, "on_each_pair's_order": {"agree": 0, "disagree": 0, "too_close_to_tell": 3}, "mean_difference": 0.0267, "mean_absolute_difference_as_percent_of_the_mean_size": 0.0, "mean_absolute_difference_in_changes_between_members_as_percent_of_their_mean_size": null}, "PBEsol against r²SCAN": {"on_each_member's_sign": {"agree": 3, "disagree": 0}, "on_each_pair's_order": {"agree": 0, "disagree": 0, "too_close_to_tell": 3}, "mean_difference": 0.05, "mean_absolute_difference_as_percent_of_the_mean_size": 0.0, "mean_absolute_difference_in_changes_between_members_as_percent_of_their_mean_size": null}}}, {"quantity": "shift from the substrate's own line, of a surface atom that the species has changed, in eV", "methods_and_checks": ["Plane-wave PAW DFT in VASP 6.6.1, as the difference of total energies with and without a core hole, corrected on a surface for the hole's periodic images. Each functional takes the same structure, which r²SCAN+rVV10 in our DFT code relaxed, mostly from a learned potential's proposal. Each element's binding energies are tied to one measured line, so the functionals' agreement on their size shows little, and it's their changes between members that test them. The runs have a frozen core, and on our test molecules r²SCAN's 2p shifts of Al, Si, P and S were on average 6 to 7% larger than all-electron PySCF's, by up to 0.6 eV, and some metals' were off by as large a share or more. A small shift whose initial- and final-state parts nearly cancel can be off by a larger one. A member with unlike atoms of an element gives the sort that its note names. Unless the quantity names an element, that atom can be of another element from one member to the next, as the one that binds comes first. Outside metals each face has its own zero, its vacuum level, so a change of binding energy between faces includes that of their potentials, and spectra wouldn't show it as it stands. Members can differ in their site and coverage, and their own records have the known errors."], "members": [{"member": "AlCl3", "note": "2p3/2 of surface Co bonded to 9 Co, and to Cl of the species; its own record has a doubt; its sort is unchecked against measurements", "r²SCAN": -0.09, "RPBE": -0.17, "PBEsol": -0.18}, {"member": "AlMeCl2", "note": "2p3/2 of surface Co bonded to 9 Co, and to Cl of the species; its own record has a doubt; its sort is unchecked against measurements", "r²SCAN": -0.12, "RPBE": -0.21, "PBEsol": -0.22}, {"member": "AlHMe2", "note": "2p3/2 of surface Co bonded to 9 Co, and to C of the species; its own record has a doubt; its sort is unchecked against measurements", "r²SCAN": -0.02, "RPBE": -0.11, "PBEsol": -0.12}, {"member": "AlMe2Cl", "note": "2p3/2 of surface Co bonded to 9 Co, and to C of the species; its own record has a doubt; its sort is unchecked against measurements", "r²SCAN": -0.04, "RPBE": -0.12, "PBEsol": -0.13}, {"member": "AlMe3", "note": "2p3/2 of surface Co bonded to 9 Co, and to C of the species; its own record has a doubt; its sort is unchecked against measurements", "r²SCAN": -0.05, "RPBE": -0.1, "PBEsol": -0.1}, {"member": "AlEt3", "note": "2p3/2 of surface Co bonded to 9 Co, and to 2 C of the species; its own record has a doubt; its sort is unchecked against measurements", "r²SCAN": -0.05, "RPBE": -0.12, "PBEsol": -0.14}], "agreement": {"margin": 0.1, "all methods": {"on_each_member's_sign": {"agree": 1, "disagree": 0, "too_close_to_tell": 5}, "on_each_pair's_order": {"agree": 0, "disagree": 0, "too_close_to_tell": 15}}, "RPBE against r²SCAN": {"on_each_member's_sign": {"agree": 1, "disagree": 0, "too_close_to_tell": 5}, "on_each_pair's_order": {"agree": 0, "disagree": 0, "too_close_to_tell": 15}, "mean_difference": -0.0767, "mean_absolute_difference_as_percent_of_the_mean_size": null, "mean_absolute_difference_in_changes_between_members_as_percent_of_their_mean_size": null}, "PBEsol against r²SCAN": {"on_each_member's_sign": {"agree": 1, "disagree": 0, "too_close_to_tell": 5}, "on_each_pair's_order": {"agree": 0, "disagree": 0, "too_close_to_tell": 15}, "mean_difference": -0.0867, "mean_absolute_difference_as_percent_of_the_mean_size": null, "mean_absolute_difference_in_changes_between_members_as_percent_of_their_mean_size": null}}}, {"quantity": "C 1s binding energy from the Fermi level, in eV", "methods_and_checks": ["Plane-wave PAW DFT in VASP 6.6.1, as the difference of total energies with and without a core hole, corrected on a surface for the hole's periodic images. Each functional takes the same structure, which r²SCAN+rVV10 in our DFT code relaxed, mostly from a learned potential's proposal. Each element's binding energies are tied to one measured line, so the functionals' agreement on their size shows little, and it's their changes between members that test them. The runs have a frozen core, and on our test molecules r²SCAN's 2p shifts of Al, Si, P and S were on average 6 to 7% larger than all-electron PySCF's, by up to 0.6 eV, and some metals' were off by as large a share or more. A small shift whose initial- and final-state parts nearly cancel can be off by a larger one. A member with unlike atoms of an element gives the sort that its note names. Unless the quantity names an element, that atom can be of another element from one member to the next, as the one that binds comes first. Outside metals each face has its own zero, its vacuum level, so a change of binding energy between faces includes that of their potentials, and spectra wouldn't show it as it stands. Members can differ in their site and coverage, and their own records have the known errors."], "members": [{"member": "AlMeCl2", "note": "1s of C in CH3Al, bonded to 3 H and Al; its own record has a doubt; its sort is unchecked against measurements. With a hole in every cell the work function is under 2 eV, so the species probably draws too many electrons.", "r²SCAN": 283.49, "RPBE": 283.59, "PBEsol": 283.59}, {"member": "AlHMe2", "note": "1s of C in CH3, bonded to 3 H, and to 3 Co of the surface; its sort is unchecked against measurements", "r²SCAN": 283.79, "RPBE": 283.89, "PBEsol": 283.94}, {"member": "AlMe2Cl", "note": "1s of C in CH3, bonded to 3 H, and to 3 Co of the surface; its sort is unchecked against measurements", "r²SCAN": 283.78, "RPBE": 283.89, "PBEsol": 283.93}, {"member": "AlMe3", "note": "1s of C in CH3, bonded to 3 H, and to 3 Co of the surface; its own record has a doubt; its sort is unchecked against measurements", "r²SCAN": 283.88, "RPBE": 283.96, "PBEsol": 284.01}, {"member": "AlEt3", "note": "1s of C in C2H5, bonded to 2 H and C, and to 3 Co of the surface; its sort is unchecked against measurements", "r²SCAN": 284.09, "RPBE": 284.22, "PBEsol": 284.3}], "agreement": {"margin": 0.1, "all methods": {"on_each_member's_sign": {"agree": 5, "disagree": 0}, "on_each_pair's_order": {"agree": 7, "disagree": 0, "too_close_to_tell": 3}}, "RPBE against r²SCAN": {"on_each_member's_sign": {"agree": 5, "disagree": 0}, "on_each_pair's_order": {"agree": 7, "disagree": 0, "too_close_to_tell": 3}, "mean_difference": 0.104, "mean_absolute_difference_as_percent_of_the_mean_size": 0.0, "mean_absolute_difference_in_changes_between_members_as_percent_of_their_mean_size": 8.5}, "PBEsol against r²SCAN": {"on_each_member's_sign": {"agree": 5, "disagree": 0}, "on_each_pair's_order": {"agree": 7, "disagree": 0, "too_close_to_tell": 3}, "mean_difference": 0.148, "mean_absolute_difference_as_percent_of_the_mean_size": 0.1, "mean_absolute_difference_in_changes_between_members_as_percent_of_their_mean_size": 18.5}}}]}